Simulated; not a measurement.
{"title": "Selective deposition: MoOCl₄ [tetrachlorooxomolybdenum] on a layer of the inhibitor hexyne [3-hexyne] on bare Mo(110)", "layer": {"each_molecule_binds_by": "hexyne → C₆H₉* + ½ H₂", "molecules_in_the_full_cell": 5, "molecules_per_nm2": 3.3, "note": "The layer is taken as given here, whether or not it would form and last at a process's temperature."}, "notation": "A star marks what is bound to the surface, and an inhibitor's group is written as its formula in square brackets.", "series": [{"series": "Selective deposition: MoOCl₄ [tetrachlorooxomolybdenum] on a layer of hexyne [3-hexyne] on each surface", "what_changes": "the surface"}, {"series": "Selective deposition: each precursor on a layer of hexyne [3-hexyne] on bare Mo(110)", "what_changes": "the precursor"}, {"series": "Selective deposition: MoOCl₄ [tetrachlorooxomolybdenum] on a layer of each inhibitor on bare Mo(110)", "what_changes": "the inhibitor"}], "method": {"slab": "The slab was cut from the bulk crystal, with 4 atomic layers. The lowest 2 are held at the bulk's places. Its pattern was then repeated in a wider cell. Learned potentials proposed the layer's packing. For this record DFT relaxed all but the 44 held atoms of the slab's 163 (Mo₈₈C₃₀H₄₅), in a periodic cell of 12.96 by 13.34 Å at 117° (1.54 nm²) that is 27.5 Å high. Those atoms and that height are the full layer's.", "dft": "Plane-wave PAW DFT, with a cutoff of 540 eV (around which the plane waves fade out), a 2×2 mesh of k-points shifted from Γ by 0.5 and 0.5 of a step, Gaussian smearing of 0.2 eV and a dipole correction. Each gas is one molecule in a box, at the same cutoff. Structures were converged on r²SCAN+rVV10's own forces, to 0.05 eV/Å, or at worst 0.1, unless a doubt says otherwise, by our optimiser, in which a learned potential only chooses the next point. Each energy is then a single point with a search for lower electronic states, magnetic ones included. The values in optB88-vdW and rev-vdW-DF2 are such single points on r²SCAN+rVV10's structures, and not those methods' own minima or saddles.", "search": "The structures were proposed by the potential PET-MAD (PET-MAD-S 1.6, learned from r²SCAN without spin), with D3(BJ) added. For binding, the whole precursor was dropped on the layer from up to 32 starts, and the lowest were briefly annealed with the layer. A reaction's own start counts as bound too, unless the potential's way in to it has a hump that would hinder it. A lower start behind such a hump is noted, or listed as a reaction if it binds by over 1.8 eV. Each search's energies count from the lowest, in DFT, of a few forms of the layer alone, among them any lower one that it had itself made. These reactions were searched, unless a note says otherwise: the sort that is fastest on the clean face and up to two others, at the roomiest places that the layer leaves, and the likeliest of a few sorts of attack on the inhibitor. For each, the precursor was lowered into the layer from up to 32 starts, held with its bonds half made, and annealed. The lowest structures were climbed to saddles, or scanned along those bonds. Where the top was low, the precursor was also drawn back out by stages, to look for a higher point on its way in. DFT then converged the best path's top and its products, but didn't follow the path between them. A saddle has a negative curvature in DFT along the reacting bonds, and may have soft unstable motions besides. Where none was reached, the top is a structure that springs held, without the springs' energy, which can lie above or below the true saddle. Where the way in has a top too, the values are for the one whose free energy at 500 K is estimated to be higher, and each rate takes whichever is higher by its own method and temperature. A second learned potential also annealed some of the best structures, and its structure is used where DFT found that clearly lower. A lower pose or path, or another reaction altogether, may exist.", "warnings": "The optimiser's points go through the program's interface for dynamics, which can warn of a trajectory's energy whenever the search jumps to an unrelated structure. A real change of electronic state at a given structure shows against its single point, and is then listed as a doubt.", "states": "All of these are r²SCAN+rVV10's, unless a key names another method. An atom's number is its place in the cell, and a bonded neighbour is any atom within about 1.3 times the sum of the covalent radii, which at a saddle can be a mere contact. Energies count from the surface before the step, with any arriving gas far away. Atoms' moments are Hirshfeld's. The dipole is the whole cell's, and is positive where its positive end is on top. The room above a site is the mean distance to the inhibitors' nearest heavy atom from points 1.5, 3 and 4.5 Å above it, each counted up to 6 Å. Positions are those of the precursor and the atoms that hold it, with the vacuum along +z.", "rates": "Rates are by transition-state theory, from each named method's energies on r²SCAN+rVV10's structures, with a value for each temperature. The spread is the range of the methods' logarithms. rev-vdW-DF2 and optB88-vdW are close kin, so their agreement shows little. Gases are ideal, with their translation, rigid rotation, symmetry number and spin. Vibrations from the clean face are r²SCAN+rVV10's harmonic ones for the same sort of state without the inhibitor, so they leave out any entropy that crowding takes. Estimated vibrations come from a rule of ours, which turns a gas's rigid motions into soft vibrations and is fitted to calculated ones, so their prefactors are only typical ones. On 919 calculated states, most of them outside that fit, it misses the free energy's thermal part by 12% on average (about 13-fold in a rate at 280 °C), and by far more with bulky ligands, so it's shifted to match a like calculated state where there is one. Every site is taken to cover 0.2 nm², to match the calculated one, to ignore its neighbours and to trap each molecule that strikes it while it's empty. Desorption follows from that by detailed balance. “At once” marks a constant over kT/h, about 10¹³ s⁻¹, where this theory fails and no spread is given. A reaction's rate is how fast an unreacted site is converted for good, if that were its only reaction. A product can fall back until its by-product leaves, or until a further step uses it up, which is assumed to take a second. Only the time that a site spends unreacted is counted, so a rate can exceed that step's. A reaction with no barrier, whose product lies below the bound molecule, is taken straight from the gas, with no wait as that molecule, so its rate is an upper limit. The rate includes the wait for a molecule, so it can't exceed the collisions, and methods that all reach that limit may still differ on the barrier. Tunnelling, other conformers and a weakly bound molecule's free gliding are left out, so the spread isn't the whole error. These are single steps on an ideal face, and not rates of growth."}, "known_errors": ["This method's transition states missed our check against measurements: r²SCAN+rVV10 put 18 of 19, mostly of small molecules on silicon and metals, lower against the gas than experiments do, and was off by 0.38 eV on average (76% of their mean size, or 3.7 decades in a rate at 250 °C), and rev-vdW-DF2 by 0.30 eV (59%). A second check judged r²SCAN+rVV10's mean errors by pass marks that we fixed beforehand. Its measurements are mostly of small molecules, and its desorptions mostly of weakly bound ones, near 200 K. The 55 free-energy barriers to desorption from metals were 22% off, mostly too high, which passes, but is no better than guessing one value for all (rev-vdW-DF2 was 30% off, mostly too low, and misses). Without Au and Ag r²SCAN+rVV10's error is 32%, which would miss. The 31 on bare oxides and graphite were 18% off, which passes (rev-vdW-DF2 was 29% off, and misses). The 20 prefactors of desorption were 1.5 decades off, mostly too high, which only just passes, but is no better than guessing one value for all. The 16 free-energy barriers to a first reaction on metals were 26% off, mostly too low, which misses (rev-vdW-DF2 was 26% off, mostly too low, and misses). The 14 free-energy barriers to a layer's decomposition on metals were 51% off, mostly too high, which misses, and is no better than guessing one value for all (rev-vdW-DF2 was 50% off, and misses). The worst was four times too high, in a perfect layer that left its fragments no free site, and 3 more layers gave no value. The 10 chances that a precursor reacts at a collision were 4.2 decades off, too high in 8, which misses, and is no better than guessing one value for all (rev-vdW-DF2 was 4.0 decades off, too high in 8, and misses). About half of those references are our estimates from the dose that saturates a face, whereas the calculation is for its best site. The 12 chances that H₂ or CH₄ reacts at a collision with a metal were 1.6 decades off, too high in 12, which passes (rev-vdW-DF2 was 1.0 decades off, too high in 10, and passes). The 43 full layers' densities were 27% off, which misses. On metals the outcome was right for 42 of 43 molecules that react on heating, and 18 of 27 that leave whole, which misses. Another 5 of its slowest cases hadn't ended. No rate was checked for a precursor of Mo, Ru or Hf, on a native oxide, or for any precursor on a layer.", "The layer is one packing in a small periodic cell, on an ideal slab, and a missing molecule repeats in every cell. A real layer has a range of gaps, and boundaries and dirt, and can spread aside to make room. A co-reactant can also change it, as by hydrolysing a silane's remaining ligands. So these numbers don't say whether a real film grows. No barrier in a layer has been checked against a measurement.", "Forty cases on layers were searched again, from another seed and with twice the effort. In r²SCAN+rVV10, 76 bound states moved by 0.06 eV on average (5% of the binding), and three were lower by 0.2 to 0.9 eV. 126 reactions' tops moved by 0.15 eV (13% of their mean distance from the gas's level): 12 were lower by 0.2 to 1.3 eV, and 14 higher by 0.2 to 1.0. So the fastest rate at 250 °C moved over a hundredfold on 17 of 75 faces. Both searches share their potentials and their rules for sites, and can miss the same path.", "Outside the rates, energies are electronic ones, extrapolated to no smearing, with no zero-point, thermal or entropy terms and no spin–orbit coupling. They hold for this slab and coverage, and the slab's size wasn't varied for this case.", "These are calculated steps on ideal slabs, and no forecast of whether or where a film grows, even where the methods agree. A rule that we built on such steps called 22 of 50 published cases of selective deposition rightly (44%), where always saying “no selectivity” gets 25."], "on_the_full_layer": {"the_layer_alone": {"room_above_the_roomiest_site_Å": 2.3, "work_function_eV": 3.39, "dipole_e_Å": 1.23}, "binding": {"doubts": ["Some of these results are doubtful; see the notes after them."], "value": {"quantity": "adsorption energy of the whole precursor, which is negative where it binds", "eV": {"r²SCAN+rVV10": -1.95, "optB88-vdW": -1.81, "rev-vdW-DF2": -1.57}, "agreement": "The slab's 3 methods with dispersion agree on the sign, and span 0.38 eV, or 19% of r²SCAN+rVV10's value."}, "held_by": "the charge that it has traded with the surface, with no bond or hydrogen bond, going by distances", "shortest_distances_Å": {"its Cl to an inhibitor's H": 2.63}, "height_of_its_Mo_above_the_undisturbed_layer's_highest_heavy_atom_Å": 2.6, "bader_charge_of_the_bound_molecule_e": -0.85, "notes_on_the_results": {"doubts": ["The bound precursor is partly or wholly an ion, with no bond to the face or the layer. Such ions repel, so this binding holds only for about one to a cell, and doesn't show that they would fill the sites. No hybrid checked that transfer of charge, which semilocal functionals tend to overstate."]}}, "reactions": [{"sort": "scission of its Mo–Cl bond", "equation": "MoOCl₄ → MoOCl₃* + Cl*", "outcome": "The learned potential found no barrier to the change of bonds, and DFT didn't test that.", "doubts": ["Some of these results are doubtful; see the notes after them."], "values": [{"quantity": "reaction energy with all the products on the surface, from the layer and the gas apart", "eV": {"r²SCAN+rVV10": -2.26, "optB88-vdW": -2.02, "rev-vdW-DF2": -1.8}, "agreement": "The slab's 3 methods with dispersion agree on the sign, and span 0.46 eV, or 20% of r²SCAN+rVV10's value."}], "states": [{"state": "the products on the surface", "energy_eV": -2.26, "lengths_Å": {"Mo164–Cl166": 4.46, "Cl166–Mo67": 2.53}, "height_of_its_Mo_above_the_undisturbed_layer's_highest_heavy_atom_Å": 2.3, "bonded_neighbours_Å": {"Mo67": "C92 2.27, Cl166 2.53, 10 Mo at 2.65 to 3.23", "Mo164": "O165 1.68, Cl167 2.28, Cl169 2.31, Cl168 2.31", "Cl166": "Mo87 2.51, Mo67 2.53, Mo83 2.53"}, "bader_charges_e": {"Mo67": 0.44, "Mo164": 2.03, "Cl166": -0.62}, "moments_muB": {"cell": 1.54, "Mo67": 0.0, "Mo164": 1.22, "Cl166": 0.0}, "work_function_eV": 4.83, "dipole_e_Å": 0.01}], "positions_Å": {"the products on the surface": "Mo67 6.09 6.39 12.75; Mo83 8.85 6.97 12.69; Mo87 6.51 9.13 12.70; Mo164 7.23 7.67 19.03; O165 5.87 8.01 18.11; Cl166 7.30 7.65 14.57; Cl167 6.91 7.50 21.28; Cl168 8.18 5.68 18.36; Cl169 8.93 9.17 18.63"}, "notes_on_the_results": {"doubts": ["Its product has a MoOCl₃ with no bond to the face or the layer. Whether that would stay wasn't calculated."]}}, {"sort": "scission of its Mo–O bond", "equation": "MoOCl₄ → MoCl₄* + O*"}], "not_searched": ["No attack on the inhibitor was searched, since none of the usual sorts suits it and this precursor."], "rates": {"celsius": [250, 400, 550], "gas_pressure_Pa": 10, "log10_collisions_with_a_site_per_second": [4.2, 4.1, 4.1], "the_whole_molecule": {"vibrations": "estimated", "entropy_of_adsorption_J_per_mol_K_at_400_C_and_1_bar": -166, "desorption": {"log10_prefactor_per_second_at_400_C": 16.6, "arrhenius_activation_energy_eV_at_400_C": {"r²SCAN+rVV10": 1.8, "rev-vdW-DF2": 1.43, "optB88-vdW": 1.67}, "log10_rate_constant_per_second": {"r²SCAN+rVV10": [-0.8, 3.1, 5.5], "rev-vdW-DF2": [2.8, 5.9, 7.8], "optB88-vdW": [0.5, 4.1, 6.4], "spread": [3.6, 2.8, 2.3]}}, "log10_share_of_sites_taken_if_it_did_not_react": {"r²SCAN+rVV10": [0.0, 0.0, -1.5], "rev-vdW-DF2": [0.0, -1.8, -3.8], "optB88-vdW": [0.0, -0.3, -2.3], "spread": [0.0, 1.8, 2.3]}}, "reactions": [{"equation": "MoOCl₄ → MoOCl₃* + Cl*", "note": "No barrier was found on the path to its product. By r²SCAN+rVV10 at 400 °C its product mostly falls back, so its rate rests on the assumed further step, and would be higher if that is quicker.", "vibrations": "from the clean face and estimated", "log10_rate_of_first_reaching_its_product_per_site_per_second": {"r²SCAN+rVV10": [4.2, 4.1, 4.1], "rev-vdW-DF2": [4.2, 4.1, 4.1], "optB88-vdW": [4.2, 4.1, 4.1], "spread": [0.0, 0.0, 0.0]}, "log10_rate_per_site_per_second_if_it_were_the_only_reaction": {"r²SCAN+rVV10": [4.2, 2.5, -0.4], "rev-vdW-DF2": [2.7, -1.0, -3.3], "optB88-vdW": [4.1, 0.7, -1.9], "spread": [1.5, 3.5, 2.9]}}, {"equation": "MoOCl₄ → MoCl₄* + O*"}]}}, "on_the_layer_with_one_molecule_missing": {"the_layer_alone": {"room_above_the_roomiest_site_Å": 2.9, "work_function_eV": 3.51, "dipole_e_Å": 1.14}, "binding": {"value": {"quantity": "adsorption energy of the whole precursor, which is negative where it binds", "eV": {"r²SCAN+rVV10": -4.83, "optB88-vdW": -4.32, "rev-vdW-DF2": -4.27}, "agreement": "The slab's 3 methods with dispersion agree on the sign, and span 0.56 eV, or 12% of r²SCAN+rVV10's value."}, "held_by": "bonding of its Mo to the face's Mo, bonding of its O to the face's Mo and bonding of its Cl to the face's Mo", "shortest_distances_Å": {"its Cl to the face's Mo": 2.44, "its O to the face's Mo": 2.05, "its Mo to the face's Mo": 2.65}, "height_of_its_Mo_above_the_undisturbed_layer's_highest_heavy_atom_Å": -1.4, "bader_charge_of_the_bound_molecule_e": -1.83}, "reactions": [{"sort": "scission of its Mo–Cl bond", "equation": "MoOCl₄ → MoOCl₃* + Cl*, where the product has changes beyond this equation (1 more Cl parted from the Mo)", "outcome": "The learned potential found no barrier to the change of bonds, and DFT didn't test that.", "doubts": ["Some of these results are doubtful; see the notes after them."], "values": [{"quantity": "reaction energy with all the products on the surface, from the layer and the gas apart", "eV": {"r²SCAN+rVV10": -6.16, "optB88-vdW": -5.33, "rev-vdW-DF2": -5.43}, "agreement": "The slab's 3 methods with dispersion agree on the sign, and span 0.83 eV, or 13% of r²SCAN+rVV10's value."}], "states": [{"state": "the products on the surface", "energy_eV": -6.16, "lengths_Å": {"Mo149–Cl151": 5.44, "Mo149–Mo77": 4.16, "Cl151–Mo73": 2.65}, "height_of_its_Mo_above_the_undisturbed_layer's_highest_heavy_atom_Å": -1.8, "bonded_neighbours_Å": {"Mo73": "10 Mo at 2.64 to 3.25, Cl151 2.65, C105 2.65", "Mo77": "Cl151 2.54, Cl153 2.60, 10 Mo at 2.59 to 3.25", "Mo149": "O150 2.10, C120 2.19, C121 2.33, Cl152 2.38, Cl154 2.55, Mo82 2.53, Mo86 2.63, Mo87 2.83, Mo81 2.86", "Cl151": "Mo72 2.46, Mo77 2.54, Mo73 2.65"}, "bader_charges_e": {"Mo73": 0.24, "Mo77": 0.26, "Mo149": 1.09, "Cl151": -0.64}, "work_function_eV": 3.91, "dipole_e_Å": 0.79}], "positions_Å": {"the products on the surface": "Mo72 1.58 10.81 12.58; Mo73 1.22 8.07 12.67; Mo76 -0.71 13.03 12.54; Mo77 -1.21 10.23 12.70; Mo81 -3.47 12.28 12.80; Mo82 -3.76 9.66 12.53; Mo83 -4.12 6.96 12.76; Mo85 -5.70 14.61 12.60; Mo86 -6.17 11.90 12.71; Mo87 -6.43 9.07 12.75; Mo149 -4.90 10.57 14.59; O150 -4.84 8.55 14.04; Cl151 0.49 9.80 14.54; Cl152 -3.47 10.45 16.49; Cl153 -1.65 12.04 14.52; Cl154 -5.03 13.12 14.64"}, "notes_on_the_results": {"doubts": ["Bonds that the equation doesn't show have changed in the products on the surface (Mo149–Cl153 parted), and its energy includes that."]}}, {"sort": "the reaction of a pose as DFT relaxed it", "equation": "MoOCl₄ → its products* (Mo–Cl parted)", "outcome": "A pose that the learned potential had reached from the gas, with springs keeping the precursor whole, reacted as DFT relaxed it. No barrier before that pose was searched for.", "values": [{"quantity": "reaction energy with all the products on the surface, from the layer and the gas apart", "eV": {"r²SCAN+rVV10": -3.59, "optB88-vdW": -3.06, "rev-vdW-DF2": -2.81}, "agreement": "The slab's 3 methods with dispersion agree on the sign, and span 0.78 eV, or 22% of r²SCAN+rVV10's value."}], "states": [{"state": "the products on the surface", "energy_eV": -3.59, "height_of_its_Mo_above_the_undisturbed_layer's_highest_heavy_atom_Å": 0.3, "bonded_neighbours_Å": {"Mo149": "O150 1.81, Cl154 2.28, Cl153 2.29, Cl151 2.30"}, "bader_charges_e": {"Mo149": 1.93}, "moments_muB": {"cell": 1.92, "Mo149": 1.53}, "work_function_eV": 4.47, "dipole_e_Å": 0.32}]}], "not_searched": ["No further reaction was searched, since in the learned potential the precursor reacts freely with the face itself."], "note_on_the_rates": "The bound precursor hardly leaves at these temperatures, so its metal is taken up however slowly it then reacts.", "rates": {"celsius": [250, 400, 550], "gas_pressure_Pa": 10, "log10_collisions_with_a_site_per_second": [4.2, 4.1, 4.1], "the_whole_molecule": {"vibrations": "estimated", "entropy_of_adsorption_J_per_mol_K_at_400_C_and_1_bar": -185, "desorption": {"log10_prefactor_per_second_at_400_C": 17.6, "arrhenius_activation_energy_eV_at_400_C": {"r²SCAN+rVV10": 4.7, "rev-vdW-DF2": 4.14, "optB88-vdW": 4.19}, "log10_rate_constant_per_second": {"r²SCAN+rVV10": [-27.8, -17.6, -11.2], "rev-vdW-DF2": [-22.4, -13.5, -7.8], "optB88-vdW": [-22.8, -13.8, -8.1], "spread": [5.4, 4.1, 3.4]}}, "log10_share_of_sites_taken_if_it_did_not_react": {"r²SCAN+rVV10": [0.0, 0.0, 0.0], "rev-vdW-DF2": [0.0, 0.0, 0.0], "optB88-vdW": [0.0, 0.0, 0.0], "spread": [0.0, 0.0, 0.0]}}, "reactions": [{"equation": "MoOCl₄ → MoOCl₃* + Cl*, where the product has changes beyond this equation (1 more Cl parted from the Mo)", "note": "No barrier was found on the path to its product, so its rate is an upper limit.", "vibrations": "from the clean face and estimated", "log10_chance_that_a_colliding_molecule_reacts_before_it_leaves": {"r²SCAN+rVV10": [0.0, 0.0, 0.0], "rev-vdW-DF2": [0.0, 0.0, 0.0], "optB88-vdW": [0.0, 0.0, 0.0], "spread": [0.0, 0.0, 0.0]}, "log10_rate_per_site_per_second_if_it_were_the_only_reaction": {"r²SCAN+rVV10": [4.2, 4.1, 4.1], "rev-vdW-DF2": [4.2, 4.1, 4.1], "optB88-vdW": [4.2, 4.1, 4.1], "spread": [0.0, 0.0, 0.0]}}, {"equation": "MoOCl₄ → its products* (Mo–Cl parted)", "note": "No barrier was found on the path to its product. By r²SCAN+rVV10 at 250 °C its product mostly falls back, so its rate rests on the assumed further step, and would be higher if that is quicker.", "vibrations": "estimated", "log10_rate_per_site_per_second_if_it_were_the_only_reaction": {"r²SCAN+rVV10": [-12.0, -9.3, -7.6], "rev-vdW-DF2": [-14.1, -11.0, -9.0], "optB88-vdW": [-12.1, -9.4, -7.7], "spread": [2.1, 1.7, 1.4]}}]}}, "run_times": ["annealing of the layer with the learned potential PET-MAD and D3(BJ), 2 runs (148 to 163 atoms): 433 to 744 s each on 16 vCPUs (AMD EPYC).", "search for the precursor's poses on the layer with the learned potential PET-MAD and D3(BJ), 2 runs (154 to 169 atoms): 619 to 635 s each on 16 vCPUs (AMD EPYC).", "search for the precursor's reaction in the layer with the learned potential PET-MAD and D3(BJ), 3 runs (154 to 169 atoms): 2,001 to 4,289 s each on 16 vCPUs (AMD EPYC).", "r²SCAN+rVV10 relaxation of a molecule in the DFT code, with the learned potential PET-MAD choosing the steps (6 atoms): 19 s on 8 vCPUs (AMD EPYC).", "r²SCAN+rVV10 single point of a molecule in the DFT code, with a search for lower electronic states (6 atoms): 23 s on 8 vCPUs (AMD EPYC).", "r²SCAN+rVV10 relaxation, with the learned potential PET-MAD choosing the steps, 11 runs (148 to 169 atoms): 95 to 1,296 s each on 16 vCPUs (AMD EPYC, Intel Xeon).", "anneals by molecular dynamics, and relaxations with a learned potential, and not DFT, 4 runs (154 to 169 atoms): 123 to 276 s each on one shared H100.", "r²SCAN+rVV10 single point, with a search for lower electronic states, 9 runs (148 to 169 atoms): 1,070 to 3,337 s each on 16 vCPUs (AMD EPYC, Intel Xeon).", "r²SCAN+rVV10 relaxation, with the learned potential PET-MAD choosing the steps, 4 runs (154 to 169 atoms): 466 to 2,455 s each on 32 vCPUs (AMD EPYC, Intel Xeon).", "r²SCAN+rVV10 single point, with a search for lower electronic states, 5 runs (154 to 169 atoms): 379 to 1,236 s each on 32 vCPUs (AMD EPYC, Intel Xeon).", "r²SCAN+rVV10 search for a saddle in the DFT code, with the learned potential PET-MAD choosing the steps (169 atoms): 675 s on 16 vCPUs (AMD EPYC).", "r²SCAN+rVV10 search for a saddle in the DFT code, with the learned potential PET-MAD choosing the steps (169 atoms): 2,229 s on 32 vCPUs (AMD EPYC).", "rev-vdW-DF2 single point, with a search for lower electronic states, 4 runs (148 to 163 atoms): 487 to 685 s each on 16 vCPUs (AMD EPYC).", "optB88-vdW single point, with a search for lower electronic states, 4 runs (148 to 163 atoms): 516 to 1,674 s each on 16 vCPUs (AMD EPYC).", "rev-vdW-DF2 single point of a molecule in the DFT code, with a search for lower electronic states (6 atoms): 56 s on 8 vCPUs (Intel Xeon).", "optB88-vdW single point of a molecule in the DFT code, with a search for lower electronic states (6 atoms): 19 s on 8 vCPUs (AMD EPYC).", "rev-vdW-DF2 single point, with a search for lower electronic states, 5 runs (154 to 169 atoms): 264 to 1,080 s each on 32 vCPUs (AMD EPYC, Intel Xeon).", "optB88-vdW single point, with a search for lower electronic states, 5 runs (154 to 169 atoms): 252 to 1,650 s each on 32 vCPUs (AMD EPYC, Intel Xeon)."]}